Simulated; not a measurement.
{"film": "Mo", "face": "Mo(110)", "precursor": "Mo(CH2CHCH2)Cp(CO)2", "co_reactants": ["HCHO"], "abbreviations": {"CpH": "cyclopentadiene, C5H6", "Cp": "cyclopentadienyl, C5H5"}, "about": "A calculated cycle of thermal atomic layer deposition (ALD), in growth on one face of the film itself, so it says nothing of nucleation on another material. Its values are calculated, and use a measurement only where they say so. The precursor and the process may never have been tried, and volatility wasn't calculated. * marks an adsorbed species, (g) a gas and (s) a solid. Formulas show which atoms are joined, and no multiple bonds.", "caveat": "In rev-vdW-DF2's tests of this slab with Cl, CO and an adatom, a finer k-mesh than the energies' moved an energy of adsorption by up to 0.03 eV (1.5%), a wider cell (where the site was the same) by 0.02 eV (0.8%), and more held layers by 0.02 eV (0.9%), where the percentages are of those energies' mean size. ", "series": ["Thermal ALD on Mo(110) with HCHO, in which the metal's precursor changes", "Thermal ALD on Mo(110) from Mo(CH2CHCH2)Cp(CO)2, in which the co-reactant changes", "Thermal ALD from Mo(CH2CHCH2)Cp(CO)2 and HCHO, in which the film or its face changes"], "conditions": "Mo(CH2CHCH2)Cp(CO)2 at 10 Pa for 2 s, then HCHO at 100 Pa for 10 s, each followed by 5 s in vacuum.", "method": {"slab": "The slab was cut from the crystal at rev-vdW-DF2's lattice (a = 3.149 Å), and is 6.7 Å thick, with its lowest 50% of atoms held.", "dft": "Plane-wave PAW DFT in our DFT code. Each adsorbed fragment and each step was calculated alone on a slab about 11 to 14 Å wide. Learned potentials proposed poses and paths, and rev-vdW-DF2 gave the structures and the adsorbates' harmonic vibrations. r²SCAN+rVV10, optB88-vdW and RPBE are single points on those. optB88-vdW is close kin to rev-vdW-DF2, so their agreement shows little. RPBE has no dispersion, and can leave a molecule unbound on those structures, which acts as a false barrier to its landing, so its kinetics means little for bulky precursors.", "network": "The steps were listed by rule: the loss of each ligand, the scissions of small fragments, chosen transfers of H and of ligands, and the ways to volatile products. A step outside that list may be faster. A metal complex or silane that any of our cycles doses is taken only in the pose in which it lands, even where a step makes it on the face. Some have a form that is lower by 0.2 to about 2 eV, so such a step can be far too slow. A larger ligand breaks down only by the one or two routes that a rough search with the learned potential PET-MAD found easiest, and takes H in one order. That choice matters: for one Ru precursor, adding other cycles' carbon fragments cut the growth 7 to 600 times, and the precursor's own deposition thousands of times.", "rates": "Harmonic transition-state theory, on the adsorbates' own modes less a saddle's lowest, with those under 50 cm⁻¹ raised to that, and ideal gases with their full entropy. There's no tunnelling, and equivalent paths count once. Diffusion and a molecule's landing in its adsorbed state are assumed to have no barrier. An atom joins or leaves a solid, with no barrier, as a bare adatom. On a flat face a lone one usually lies well above the solid, so the last ligand may leave more easily at a real step or island. A metal atom can also do so with one of the face's O, as at a kink, and in a further run with one halogen. Either can give etching, which may or may not be real. Where DFT's layers of a compound film's own elements, or of Al or Zn, gather into islands, atoms also pass straight between those and the solids, which can speed etching as well as growth, though a step's values are a lone adatom's. Other atoms first have to leave theirs.", "simulation": "Our own mean-field rate equations, with 15 sites a nm² and nothing fitted to measurements, ran from the clean face for up to 100 cycles. Residues can go on building up for thousands, so even a growth that isn't marked as still changing may later fall, or stop. By-products never return, one with a metal, Si or B but no C or H leaves no faster than its vapour pressure in that functional allows (where it isn't also a reactant, and the calculated solids and 100 Pa of O2 can make it up; RPBE's is often many powers of ten above the others', and can give false etching), and the face keeps its structure. In a cycle, residues stay on top and block the face, and a solid that their chemical potentials favour is only noted. The precursor was also run by itself, on the steps that all its cycles on this face share, and once more with its metal's carbides, nitrides, oxides and phosphides free to grow and one atomic layer of the film within reach. Any carbon of its own can also become graphite, with no barrier, in a third such run, and in no other. In those three its own O, and its N except on a nitride, are crowded as its other fragments are. No other solid has a surface of its own, so the model can miss the growth of an oxide that ends a real window. The cycles ended sooner only where they repeated exactly, or were very slow to integrate. Any others are marked as still changing if their deposit varied by over 5% plus 0.005 atoms a nm² in the last 30, unless they swing. A swing's mean can depend on the time steps. Bare foreign adatoms that are under 1e-20 a site name no solid, unless the face also holds islands of them, or bare carbon chains.", "crowding": "A fragment's binding weakens as in DFT's layers of it, or of one with the same two or more atoms other than H, and steeply beyond the densest, which a small cell can make too sharp for a large ligand. Any other, and NH3, is raised by the layer's spreading pressure times its van der Waals footprint, and if it's volatile by at most its binding. Any attraction in DFT's layers is left out, unless single atoms gather into islands. A gas with a calculated vapour pressure counts as volatile above 1e-4 Pa, a sharp switch that can itself start or stop the growth. Only this cycle's own layers lend their curves, so another cycle on this face may crowd the same fragment differently. A molecule that may lie on top of the layer takes almost no room, so one that evaporates slowly can pile up past a layer. A metal complex's saddle is raised as its reactants are, and any other by the mean of its two sides. There are no hydrogen bonds between unlike species, so NH3 and H2O are hindered too much. In 5678 of our rev-vdW-DF2 calculations of a fragment or a saddle in a layer of another, made after this rule was chosen, the mean rise was 0.52 eV, and 0.80 eV by this rule, whose mean error was 0.50 eV (77% of the rises' mean size). 40% of those layers were of O, CO, Cl or F, and 75% on pure metals. A full layer can jam, since a step's products need their whole size in it, which can give a false lack of growth. Growth can be very sensitive to those sizes: making one residue 7% smaller cut one cycle's a hundredfold, and giving fragments that differ only in H their own sizes, in place of one, moved some onsets by over 200 K, in several functionals alike. The model also assumes that H crowds only H, that bare metal atoms crowd only each other, that a co-reactant's own O, N, halogen, Si, B, Al or Zn species crowd only each other (but for O beside a halide or oxide precursor), and that all the rest crowd each other. In DFT's layers those groups do crowd each other. The assumption stands in for a real layer's defects and for reactions on top of it, so the groups' amounts can add up to more than a real face holds. One further run has a single group. Where a layer was calculated in two cells, and its lone fragment binds more strongly in the wider one than in the narrower, that gain is left out, as is any smaller repulsion."}, "checks_against_measurements": ["This model missed our pass mark against published processes (70% of each outcome right, and temperatures within 50 K, better than guessing their median and 75% in order). So did an earlier version, whose cases guided its changes. It ran at its own doses, on flat faces, and is fitted to no case, but wasn't built blind to any. Growth counted, self-limited or not, at any temperature that the paper tried, unless one foreign solid stayed favoured. The figures are rev-vdW-DF2's. Its new cases are too few for a pass. Of 6 processes that grew the metal, it grew it in 3, but all of those are just old cases with one more dose. In 6 that grew an oxide or a nitride, it grew no metal, but nothing else either. For 7 precursors, its temperatures of decomposition were a mean 219 K from the published ones (42% of the absolute temperature; +162 K with its sign), or 120 K (23%; +40 K) if their carbon can become graphite, against 85 K for guessing their median. Many of the published ones are only upper bounds, and one is disputed. On the old cases, which are no test of the changes, it grew the metal in 19 of the 24 that did (RPBE in 4, and rev-vdW-DF2 in 2 if every adsorbate crowds every other), and wrongly in 3 of the 11 that didn't. It was off by 78 K (16%; +58 K) in 18 lowest reported temperatures of growth, against 47 K for guessing, and by 267 K (50%; +255 K) in 8 of decomposition, or 126 K (24%; +37 K) with graphite, against 86 K. Temperatures outside 50 to 650 °C count as those ends, and without graphite 9 of the 15 precursors didn't decompose below 650 °C. Most of the processes that grew the metal burn the ligands of Ru, Rh or Ir, and none confirms the model's growth from a chloride, or of a silicide or an aluminide.", "Against the tabulated enthalpies of 26 whole reactions of 12 precursors (halides, carbonyls and RuO₄), for each molecule of precursor, the mean absolute error was 1.57 eV (47% of the mean size) in rev-vdW-DF2, 1.59 (47%) in r²SCAN+rVV10, 1.94 (57%) in optB88-vdW and 1.76 (52%) in RPBE. Every one was too far uphill in every method, so the methods' spread doesn't show this error. VASP repeated three of them in all but RPBE, and was a further 0.05 to 0.36 eV uphill (2% to 13% of the error). In rev-vdW-DF2, 93 differences between them of over 0.3 eV (5.1 on average) were 15% off, and 95% had the right sign. So rev-vdW-DF2 missed our pass mark (0.5 eV and 15%). For 3 that burn two precursors' ligands, the mean absolute error was 5.53 eV (8.9% of the mean size) in rev-vdW-DF2, 4.46 (7.1%) in r²SCAN+rVV10, 5.67 (9.1%) in optB88-vdW and 4.88 (7.8%) in RPBE. So rev-vdW-DF2 missed our pass mark (the same).", "Against 15 barriers of small molecules on Ru, Rh, Ir and NiAl, derived from measurements (three are those of functionals that match molecular beams, one of them RPBE), the mean absolute error was 0.41 eV (46% of the mean size) in rev-vdW-DF2, 0.50 (55%) in r²SCAN+rVV10, 0.35 (39%) in optB88-vdW and 0.16 (18%) in RPBE. On average rev-vdW-DF2 put the 7 from the gas 0.56 eV (77%) too low, the 5 splittings on the surface 0.29 eV (31%) too low and the 3 recombinations 0.28 eV (22%) too high. In rev-vdW-DF2, 29 differences between them of over 0.2 eV (0.87 on average) were 58% off, and 86% had the right sign. So rev-vdW-DF2 missed our pass mark (0.2 eV and 25%, with differences under 50% off and 85% right in sign). RPBE met it. Trends between faces are barely tested. No measured case had a halogen, a precursor or a large ligand, or was on Mo or a silicide.", "Against 9 binding energies of H, O and small molecules on Ru, Rh and Ir, derived from measurements, the mean absolute error was 0.33 eV (29% of the mean size) in rev-vdW-DF2, 0.49 (43%) in r²SCAN+rVV10, 0.33 (29%) in optB88-vdW and 0.29 (25%) in RPBE. In rev-vdW-DF2, all of them were too strong. RPBE's error is mostly that of NH₃ and two alkanes, which it binds too weakly or not at all. In rev-vdW-DF2, 7 differences between them of over 0.2 eV (0.61 on average) were 25% off, and 100% had the right sign. So rev-vdW-DF2 missed our pass mark (0.2 eV and 25%, with differences under 50% off and 85% right in sign). Trends between faces are barely tested. No measured case had a halogen, a precursor or a large ligand, or was on Mo or a compound."], "this_network": {"fragments": 78, "steps": {"with a saddle": 114, "with no saddle on their lowest proposed path": 1, "with an estimated top": 5}, "layers": 13}, "how_steps_are_given": "Each functional's list is the reaction energy and the barrier (electronic, in eV), and log10 of the rate constant per second at 200, 300 and 400 °C. All are for the bare face, and count from reactants that lie apart, so crowding changes them. A rate is the constant times each reactant's coverage, and a landing's is for one site at its dose's pressure. The bonds and the prefactor are rev-vdW-DF2's, and the prefactor goes with the electronic barrier at 300 °C. The lists of fastest steps rank only scissions, chosen transfers and desorption, and not additions or most other reverse steps, which may be faster.", "cycle": {"simulation": "rev-vdW-DF2's at 500 °C", "outcome": "self-limited growth, with solid C favoured", "its last cycle's balance for each Mo atom, to two figures, without traces but with side reactions, which an endless supply of gas can make huge": "Mo(CH2CHCH2)Cp(CO)2(g) + 1.2e+07 HCHO(g) → Mo(s) + 27 CO2(g) + 18 C2H2(g) + 1.2e+07 CO(g) + 1.2e+07 H2(g)", "doubt": "For its gases to leave at 500 °C, the model's crowding has to weaken their binding: C2H2's by at least 1.3 eV. On a real face they may stay, or react in another way.", "route": "One closed route along that cycle's net flows, for one unit of Mo. Others run beside it, so its net reaction needn't be the balance.", "net": {"reaction": "Mo(CH2CHCH2)Cp(CO)2(g) + 4 HCHO(g) → Mo(s) + 4 C2H2(g) + 6 CO(g) + 5 H2(g)", "electronic energy, and free energy at 200, 300 and 400 °C with each gas at 1 bar, in eV": {"rev-vdW-DF2": [12.68, 4.48, 3.05, 1.61], "r²SCAN+rVV10": [13.52, 5.31, 3.88, 2.45], "optB88-vdW": [12.24, 4.03, 2.6, 1.17], "RPBE": [11.26, 3.06, 1.63, 0.19]}, "agreement": "The functionals agree on the sign at 300 °C, where they differ by up to 2.25 eV, or 81% of its mean size.", "by_other_methods": {"about": "Enthalpy at 298 K, partly from measurement. The gases and the solid's free atoms are in each method, in Gaussians, with rev-vdW-DF2's vibrations. The atoms condense by their elements' measured enthalpies of sublimation (CRC Handbook, 2000), and a compound forms from its elements in rev-vdW-DF2. It has no spin–orbit coupling, whose lowering of a heavy atom would put deposition further downhill. No rate or simulation uses it. Against the tabulated enthalpies of 12 reductions of gaseous halides and oxides by H₂, the mean absolute error was 0.46 eV (20% of the mean size) in ωB97M-V, 0.55 (23%) in ωB97M(2) and 0.35 (15%) in CCSD(T). So ωB97M-V missed our pass mark (0.5 eV and 15%). On the 26 reactions by which the slabs' methods were checked, the mean absolute error was 0.72 eV (21% of the mean size) in ωB97M-V, 0.85 (25%) in ωB97M(2) and 0.32 (9.4%) in CCSD(T). On the 3 that burn ligands, the mean absolute error was 1.68 eV (2.7% of the mean size) in ωB97M-V, 1.68 (2.7%) in ωB97M(2) and 0.32 (2.1%) in CCSD(T) (on the 1 that gave a value). No scored case had Rh or Ir.", "enthalpy_at_25_°C_eV": {"CCSD(T)": 8.56, "ωB97M-V": 8.66, "ωB97M(2)": 9.23}}}, "doses": [{"dose": "Mo(CH2CHCH2)Cp(CO)2", "sum": "Mo(CH2CHCH2)Cp(CO)2(g) → Mo(s) + 2 CO(g) + 5 H2(g) + 3 C2* + 2 C*", "steps": [{"step": "Mo(CH2CHCH2)Cp(CO)2(g) → Mo(CH2CHCH2)Cp(CO)2*", "rev-vdW-DF2": [-5.17, 0.0, 3.7, 3.7, 3.6], "r²SCAN+rVV10": [-5.74, 0.0, 3.7, 3.7, 3.6], "optB88-vdW": [-4.85, 0.0, 3.7, 3.7, 3.6], "RPBE": [-2.33, 0.0, 3.7, 3.7, 3.6]}, {"step": "Mo(CH2CHCH2)Cp(CO)2* → MoCp(CO)2* + CH2CHCH2*", "note": "Its top isn't a converged saddle, but is held where a learned potential's was.", "rev-vdW-DF2": [-1.34, 0.14, 11.3, 11.6, 11.8], "r²SCAN+rVV10": [-1.46, 0.15, 11.2, 11.5, 11.7], "optB88-vdW": [-1.33, 0.1, 11.7, 11.9, 12.1], "RPBE": [-1.49, 0.12, 11.5, 11.7, 11.9], "log10_prefactor": 12.8}, {"step": "MoCp(CO)2* → Mo(CO)2* + (Cp)*", "note": "Its top is the highest of several saddles.", "rev-vdW-DF2": [0.6, 1.7, -4.0, -1.1, 1.0], "r²SCAN+rVV10": [0.62, 1.82, -5.3, -2.1, 0.1], "optB88-vdW": [0.7, 1.77, -4.7, -1.7, 0.5], "RPBE": [0.88, 2.12, -8.5, -4.8, -2.2], "bonds_at_the_saddle": "Mo–C 2.86 Å", "log10_prefactor": 13.9}, {"step": "(Cp)* → CHCHCHCHCH*", "rev-vdW-DF2": [-0.53, 0.63, 6.7, 7.8, 8.6], "r²SCAN+rVV10": [-0.61, 0.65, 6.6, 7.7, 8.5], "optB88-vdW": [-0.52, 0.66, 6.4, 7.6, 8.4], "RPBE": [-0.46, 0.69, 6.2, 7.4, 8.2], "bonds_at_the_saddle": "C–C 2.00 Å", "log10_prefactor": 13.4}, {"step": "CHCHCHCHCH* → CHCHCCHCH* + H*", "rev-vdW-DF2": [-0.44, 0.43, 10.5, 11.0, 11.4], "r²SCAN+rVV10": [-0.53, 0.4, 10.7, 11.2, 11.6], "optB88-vdW": [-0.42, 0.48, 9.9, 10.5, 11.0], "RPBE": [-0.38, 0.49, 9.8, 10.5, 10.9], "bonds_at_the_saddle": "C–H 1.54 Å", "log10_prefactor": 14.8}, {"step": "CHCHCCHCH* → CHCHCCH* + CH*", "rev-vdW-DF2": [-0.7, 0.56, 7.8, 8.7, 9.4], "r²SCAN+rVV10": [-0.83, 0.51, 8.3, 9.2, 9.8], "optB88-vdW": [-0.64, 0.67, 6.5, 7.7, 8.6], "RPBE": [-0.72, 0.61, 7.2, 8.2, 9.0], "bonds_at_the_saddle": "C–C 1.90 Å", "log10_prefactor": 13.6}, {"step": "Mo(CO)2* → Mo(CO)* + CO*", "rev-vdW-DF2": [0.5, 0.5, 8.6, 9.3, 9.9], "r²SCAN+rVV10": [0.55, 0.55, 8.2, 9.3, 9.9], "optB88-vdW": [0.44, 0.44, 9.0, 9.7, 10.2], "RPBE": [0.39, 0.39, 8.8, 9.6, 10.1], "bonds_at_the_saddle": "Mo–C 3.05 Å", "log10_prefactor": 13.7}, {"step": "CHCHCCH* → C2H2* + CHC*", "rev-vdW-DF2": [-0.95, 0.41, 8.9, 9.6, 10.1], "r²SCAN+rVV10": [-1.09, 0.4, 9.0, 9.7, 10.2], "optB88-vdW": [-0.95, 0.46, 8.4, 9.2, 9.8], "RPBE": [-0.97, 0.46, 8.4, 9.2, 9.8], "bonds_at_the_saddle": "C–C 1.85 Å", "log10_prefactor": 13.2}, {"step": "CH2CHCH2* → CH2CHCH* + H*", "rev-vdW-DF2": [-0.37, 0.53, 9.2, 10.0, 10.6], "r²SCAN+rVV10": [-0.41, 0.58, 8.7, 9.6, 10.3], "optB88-vdW": [-0.37, 0.54, 9.1, 9.9, 10.5], "RPBE": [-0.35, 0.57, 8.9, 9.7, 10.4], "bonds_at_the_saddle": "C–H 1.76 Å", "log10_prefactor": 14.7}, {"step": "CH2CHCH* → CHCHCH* + H*", "rev-vdW-DF2": [-0.43, 0.39, 10.3, 10.8, 11.2], "r²SCAN+rVV10": [-0.51, 0.4, 10.2, 10.7, 11.1], "optB88-vdW": [-0.37, 0.41, 10.0, 10.6, 11.0], "RPBE": [-0.35, 0.4, 10.1, 10.7, 11.1], "bonds_at_the_saddle": "C–H 1.53 Å", "log10_prefactor": 14.2}, {"step": "CHCHCH* → C2H2* + CH*", "rev-vdW-DF2": [-1.16, 0.17, 11.2, 11.5, 11.7], "r²SCAN+rVV10": [-1.32, 0.15, 11.5, 11.8, 11.9], "optB88-vdW": [-1.18, 0.18, 11.1, 11.5, 11.7], "RPBE": [-1.22, 0.16, 11.4, 11.6, 11.9], "bonds_at_the_saddle": "C–C 1.84 Å", "log10_prefactor": 13.1}, {"step": "Mo(CO)* → Mo* + CO*", "rev-vdW-DF2": [0.2, 0.2, 11.1, 11.5, 11.8], "r²SCAN+rVV10": [0.17, 0.2, 10.9, 11.4, 11.7], "optB88-vdW": [0.16, 0.16, 11.9, 12.1, 12.3], "RPBE": [0.12, 0.12, 12.6, 12.9, 13.1], "bonds_at_the_saddle": "Mo–C 2.77 Å", "log10_prefactor": 13.3}, {"step": "C2H2* → CHC* + H*", "times": "2", "rev-vdW-DF2": [-0.03, 1.07, 3.5, 5.3, 6.5], "r²SCAN+rVV10": [-0.08, 1.12, 3.0, 4.8, 6.1], "optB88-vdW": [-0.01, 1.1, 3.2, 5.0, 6.3], "RPBE": [0.01, 1.12, 3.0, 4.9, 6.2], "bonds_at_the_saddle": "C–H 1.69 Å", "log10_prefactor": 14.7}, {"step": "CHC* → C2* + H*", "times": "3", "rev-vdW-DF2": [-0.15, 1.0, 3.8, 5.5, 6.6], "r²SCAN+rVV10": [-0.21, 1.02, 3.6, 5.3, 6.5], "optB88-vdW": [-0.14, 1.05, 3.3, 5.1, 6.3], "RPBE": [-0.1, 1.05, 3.3, 5.0, 6.3], "bonds_at_the_saddle": "C–H 1.39 Å", "log10_prefactor": 14.3}, {"step": "CO* → CO(g)", "times": "2", "rev-vdW-DF2": [1.97, 1.97, -4.7, -1.1, 1.4], "r²SCAN+rVV10": [2.17, 2.17, -6.7, -2.8, -0.1], "optB88-vdW": [1.91, 1.91, -4.0, -0.5, 1.8], "RPBE": [1.45, 1.45, 0.9, 3.5, 5.3], "log10_prefactor": 16.2}, {"step": "CH* → C* + H*", "times": "2", "rev-vdW-DF2": [-0.01, 1.11, 2.3, 4.2, 5.5], "r²SCAN+rVV10": [-0.03, 1.18, 1.5, 3.5, 4.9], "optB88-vdW": [0.04, 1.17, 1.6, 3.6, 5.0], "RPBE": [0.16, 1.24, 0.9, 3.0, 4.5], "bonds_at_the_saddle": "C–H 1.53 Å", "log10_prefactor": 13.9}, {"step": "2 H* → H2*, with no saddle by assumption", "times": "5", "note": "Many starts of H2* fell apart as they relaxed on the learned potential PET-MAD, so the simulation lets it split and rejoin with no saddle, beside any path that has one. DFT didn't test that.", "reaction_energy_eV": {"rev-vdW-DF2": 1.01, "r²SCAN+rVV10": 1.13, "optB88-vdW": 0.99, "RPBE": 0.95}}, {"step": "H2* → H2(g)", "times": "5", "rev-vdW-DF2": [0.4, 0.4, 10.5, 11.1, 11.6], "r²SCAN+rVV10": [0.49, 0.49, 9.5, 10.3, 10.9], "optB88-vdW": [0.35, 0.35, 11.0, 11.6, 11.9], "RPBE": [0.21, 0.21, 12.6, 12.8, 13.0], "log10_prefactor": 14.7}, {"step": "Mo* → Mo(s)", "reaction_energy_eV": {"rev-vdW-DF2": -1.12, "r²SCAN+rVV10": -1.18, "optB88-vdW": -1.03, "RPBE": -0.99}}]}, {"dose": "HCHO", "sum": "4 HCHO(g) + 3 C2* + 2 C* → 4 C2H2(g) + 4 CO(g)", "steps": [{"step": "HCHO(g) → HCHO*", "times": "4", "rev-vdW-DF2": [-2.39, 0.0, 5.2, 5.1, 5.1], "r²SCAN+rVV10": [-2.68, 0.0, 5.2, 5.1, 5.1], "optB88-vdW": [-2.33, 0.0, 5.2, 5.1, 5.1], "RPBE": [-1.57, 0.0, 5.2, 5.1, 5.1]}, {"step": "HCHO* → CH2* + O*", "times": "4", "rev-vdW-DF2": [-1.52, 0.41, 9.3, 10.0, 10.5], "r²SCAN+rVV10": [-1.65, 0.47, 8.7, 9.5, 10.1], "optB88-vdW": [-1.54, 0.39, 9.5, 10.1, 10.6], "RPBE": [-1.5, 0.42, 9.1, 9.9, 10.4], "bonds_at_the_saddle": "C–O 1.90 Å", "log10_prefactor": 13.6}, {"step": "C2* + O* → CCO*", "times": "3", "rev-vdW-DF2": [2.17, 2.7, -15.2, -10.2, -6.7], "r²SCAN+rVV10": [2.36, 2.87, -17.0, -11.7, -8.0], "optB88-vdW": [2.22, 2.74, -15.7, -10.6, -7.0], "RPBE": [1.98, 2.7, -15.2, -10.2, -6.7], "bonds_at_the_saddle": "C–O 1.58 Å", "log10_prefactor": 13.5}, {"step": "CCO* → CO* + C*", "times": "3", "rev-vdW-DF2": [-0.3, 0.84, 4.9, 6.4, 7.5], "r²SCAN+rVV10": [-0.37, 0.89, 4.4, 6.1, 7.2], "optB88-vdW": [-0.3, 0.79, 5.4, 6.9, 7.9], "RPBE": [-0.23, 0.64, 7.0, 8.2, 9.1], "bonds_at_the_saddle": "C–C 1.78 Å", "log10_prefactor": 13.9}, {"step": "CH2* → CH* + H*", "times": "4", "rev-vdW-DF2": [-0.77, 0.17, 11.3, 11.5, 11.6], "r²SCAN+rVV10": [-0.85, 0.16, 11.4, 11.5, 11.7], "optB88-vdW": [-0.77, 0.2, 11.0, 11.2, 11.4], "RPBE": [-0.75, 0.18, 11.2, 11.4, 11.5], "bonds_at_the_saddle": "C–H 1.51 Å", "log10_prefactor": 13.0}, {"step": "CH* + C* → CHC*", "times": "4", "rev-vdW-DF2": [0.0, 1.32, -1.2, 1.3, 3.0], "r²SCAN+rVV10": [0.08, 1.4, -2.0, 0.6, 2.4], "optB88-vdW": [-0.02, 1.29, -0.8, 1.6, 3.3], "RPBE": [-0.1, 1.2, 0.1, 2.4, 3.9], "bonds_at_the_saddle": "C–C 2.05 Å", "log10_prefactor": 12.9}, {"step": "CHC* + H* → C2H2*", "times": "4", "rev-vdW-DF2": [0.03, 1.1, 2.0, 4.1, 5.5], "r²SCAN+rVV10": [0.08, 1.2, 1.0, 3.2, 4.8], "optB88-vdW": [0.01, 1.11, 1.9, 4.0, 5.4], "RPBE": [-0.01, 1.1, 2.0, 4.1, 5.5], "bonds_at_the_saddle": "C–H 1.69 Å", "log10_prefactor": 13.8}, {"step": "C2H2* → C2H2(g)", "times": "4", "rev-vdW-DF2": [4.13, 4.13, -26.5, -18.9, -13.6], "r²SCAN+rVV10": [4.46, 4.46, -30.1, -21.9, -16.1], "optB88-vdW": [3.98, 3.98, -24.9, -17.6, -12.5], "RPBE": [3.41, 3.41, -18.9, -12.6, -8.2], "log10_prefactor": 17.4}, {"step": "C* + O* → CO*", "rev-vdW-DF2": [1.73, 2.56, -13.8, -9.0, -5.7], "r²SCAN+rVV10": [1.88, 2.79, -16.1, -11.0, -7.4], "optB88-vdW": [1.71, 2.54, -13.5, -8.8, -5.5], "RPBE": [1.4, 2.42, -12.3, -7.8, -4.7], "bonds_at_the_saddle": "C–O 1.88 Å", "log10_prefactor": 13.5}, {"step": "CO* → CO(g)", "times": "4", "values": "as above"}]}]}, "competing_reactions": {"fastest_steps_of_each_reactant_and_ligand": {"Mo(CH2CHCH2)Cp(CO)2*": [{"step": "Mo(CH2CHCH2)Cp(CO)2* → MoCp(CO)2* + CH2CHCH2*", "values": "as above"}, {"step": "Mo(CH2CHCH2)Cp(CO)2* → Mo(CH2CHCH)Cp(CO)2* + H*", "rev-vdW-DF2": [-1.14, 0.46, 9.8, 10.5, 11.0], "r²SCAN+rVV10": [-1.17, 0.46, 9.8, 10.5, 10.9], "optB88-vdW": [-1.14, 0.51, 9.3, 10.1, 10.6], "RPBE": [-1.17, 0.54, 9.0, 9.8, 10.4], "bonds_at_the_saddle": "C–H 1.59 Å", "log10_prefactor": 14.5}, {"step": "Mo(CH2CHCH2)Cp(CO)2* → Mo(CH2CHCH2)Cp(CO)* + CO*", "rev-vdW-DF2": [-0.02, 0.38, 8.9, 9.7, 10.2], "r²SCAN+rVV10": [-0.06, 0.42, 8.5, 9.3, 9.9], "optB88-vdW": [-0.1, 0.35, 9.3, 9.9, 10.4], "RPBE": [-0.27, 0.4, 8.7, 9.5, 10.0], "bonds_at_the_saddle": "Mo–C 2.74 Å", "log10_prefactor": 13.0}, {"step": "Mo(CH2CHCH2)Cp(CO)2* → Mo(CH2CHCH2)Cp(CO)2(g)", "rev-vdW-DF2": [5.17, 5.17, -35.8, -26.0, -19.1], "r²SCAN+rVV10": [5.74, 5.74, -41.9, -31.0, -23.4], "optB88-vdW": [4.85, 4.85, -32.4, -23.2, -16.7], "RPBE": [2.33, 2.33, -5.5, -1.0, 2.2], "log10_prefactor": 19.5}], "HCHO*": [{"step": "HCHO* → HCO* + H*", "rev-vdW-DF2": [-0.46, 0.41, 9.9, 10.5, 10.9], "r²SCAN+rVV10": [-0.49, 0.43, 9.7, 10.3, 10.8], "optB88-vdW": [-0.44, 0.43, 9.6, 10.3, 10.7], "RPBE": [-0.42, 0.42, 9.8, 10.4, 10.8], "bonds_at_the_saddle": "C–H 1.62 Å", "log10_prefactor": 14.1}, {"step": "HCHO* → CH2* + O*", "values": "as above"}, {"step": "HCHO* → HCHO(g)", "rev-vdW-DF2": [2.39, 2.39, -7.8, -3.4, -0.4], "r²SCAN+rVV10": [2.68, 2.68, -10.8, -5.9, -2.5], "optB88-vdW": [2.33, 2.33, -7.1, -2.9, 0.0], "RPBE": [1.57, 1.57, 1.0, 3.8, 5.8], "log10_prefactor": 17.6}], "CH2CHCH2*": [{"step": "CH2CHCH2* → CH2CHCH* + H*", "values": "as above"}], "(Cp)*": [{"step": "(Cp)* → CHCHCHCHCH*", "values": "as above"}, {"step": "(Cp)* → cyclo[CCHCHCHCH]* + H*", "rev-vdW-DF2": [-0.31, 0.75, 6.2, 7.3, 8.2], "r²SCAN+rVV10": [-0.41, 0.75, 6.2, 7.4, 8.2], "optB88-vdW": [-0.29, 0.8, 5.7, 6.9, 7.8], "RPBE": [-0.27, 0.78, 5.9, 7.1, 8.0], "bonds_at_the_saddle": "C–H 1.51 Å", "log10_prefactor": 14.0}], "CO*": [{"step": "CO* → C* + O*", "rev-vdW-DF2": [-1.73, 0.83, 3.9, 5.4, 6.4], "r²SCAN+rVV10": [-1.88, 0.9, 3.1, 4.7, 5.8], "optB88-vdW": [-1.71, 0.82, 4.0, 5.4, 6.4], "RPBE": [-1.4, 1.03, 1.8, 3.6, 4.9], "bonds_at_the_saddle": "C–O 1.88 Å", "log10_prefactor": 12.7}, {"step": "CO* → CO(g)", "values": "as above"}]}, "the_precursor_alone": {"about": "One dose and purge of the precursor on the clean face at 400 °C, in rev-vdW-DF2's simulation.", "gases_given_off_less_taken_up_per_nm2": {"H2(g)": 4.1, "Mo(CH2CHCH2)Cp(CO)2(g)": -1.6}, "left_on_each_nm2": {"C2*": 2.4, "MoCp(CO)2*": 1.5, "C*": 0.51, "O*": 0.16}, "one_of_its_routes": "Mo(CH2CHCH2)Cp(CO)2(g) → MoCp(CO)2* + 5/2 H2(g) + 3/2 C2*", "steps": [{"step": "Mo(CH2CHCH2)Cp(CO)2(g) → Mo(CH2CHCH2)Cp(CO)2*", "values": "as above"}, {"step": "Mo(CH2CHCH2)Cp(CO)2* → MoCp(CO)2* + CH2CHCH2*", "values": "as above"}, {"step": "CH2CHCH2* → CH2CHCH* + H*", "values": "as above"}, {"step": "CH2CHCH* → CHCHCH* + H*", "values": "as above"}, {"step": "CHCHCH* → C2H2* + CH*", "values": "as above"}, {"step": "C2H2* → CHC* + H*", "values": "as above"}, {"step": "CHC* → C2* + H*", "values": "as above"}, {"step": "CH* → C* + H*", "values": "as above"}, {"step": "2 C* → C2*", "times": "1/2", "rev-vdW-DF2": [-0.13, 1.65, -4.3, -1.3, 0.9], "r²SCAN+rVV10": [-0.1, 1.72, -5.0, -1.9, 0.4], "optB88-vdW": [-0.21, 1.57, -3.5, -0.6, 1.4], "RPBE": [-0.35, 1.39, -1.5, 1.1, 2.8], "bonds_at_the_saddle": "C–C 2.06 Å", "log10_prefactor": 13.2}, {"step": "2 H* → H2*, with no saddle by assumption", "times": "5/2", "values": "as above"}, {"step": "H2* → H2(g)", "times": "5/2", "values": "as above"}]}, "by_thermodynamics": {"about": "Each reactant's most favourable overall reaction by itself or with the film, whatever its rate, among the calculated solids and this network's gases, by rev-vdW-DF2's free energy at 300 °C.", "Mo(CH2CHCH2)Cp(CO)2": {"reaction": "20 Mo(s) + Mo(CH2CHCH2)Cp(CO)2(g) → 10 Mo2C(s) + MoO2(s) + 5 H2(g)", "electronic energy, and free energy at 200, 300 and 400 °C with each gas at 1 bar, in eV": {"rev-vdW-DF2": [-9.21, -12.23, -12.58, -12.96], "r²SCAN+rVV10": [-8.45, -11.48, -11.83, -12.21], "optB88-vdW": [-8.87, -11.89, -12.24, -12.62], "RPBE": [-5.31, -8.34, -8.69, -9.06]}, "agreement": "The functionals agree on the sign at 300 °C, where they differ by up to 3.89 eV, or 34% of its mean size."}, "HCHO": {"reaction": "5/2 Mo(s) + HCHO(g) → Mo2C(s) + 1/2 MoO2(s) + H2(g)", "electronic energy, and free energy at 200, 300 and 400 °C with each gas at 1 bar, in eV": {"rev-vdW-DF2": [-2.58, -2.44, -2.37, -2.32], "r²SCAN+rVV10": [-2.65, -2.51, -2.45, -2.39], "optB88-vdW": [-2.64, -2.5, -2.44, -2.39], "RPBE": [-1.71, -1.57, -1.51, -1.46]}, "agreement": "The functionals agree on the sign at 300 °C, where they differ by up to 0.94 eV, or 43% of its mean size."}}, "decomposition_in_the_gas": {"method": "Single points in Gaussian bases in our DFT code, on PBE0-D3(BJ) structures, for the single steps that a search with the learned potential OrbMol-v2 found likeliest. Saddles have transition-state theory's rates, and bonds that break without one a ceiling, from rejoining at every collision. The rates are for 10 Pa of the vapour in 100 Pa of N2, and are forward ones alone, so less is lost where the products rejoin. Surfaces, chains and routes of several steps aren't counted, and can be far faster. Against 5 measured rates of silanes' and aluminium alkyls' eliminations at high pressure, the rates were off by a mean factor of 18.1 in ωB97M-V, 19.8 in PBE0-D3(BJ) and 86.0 in r²SCAN-D4. As free-energy barriers, in ωB97M-V, 8 differences between them of over 0.2 eV (0.68 on average) were 29% off, and 100% had the right sign. So ωB97M-V missed our pass mark (tenfold, with differences under 50% off and 85% right in sign). No transition metal's rate was checked, nor the slowing at low pressure. These rates aren't in the simulation.", "Mo(CH2CHCH2)Cp(CO)2": {"fastest_at_400_°C": "Mo(CH2CHCH2)Cp(CO)2 → Mo(CH2CHCH2)Cp(CO) + CO", "log10 of a ceiling on the calculated channels' forward rate per second at 200, 300 and 400 °C": {"ωB97M-V": [-2.1, 1.5, 4.0], "PBE0-D3(BJ)": [-6.0, -1.7, 1.3], "r²SCAN-D4": [-6.8, -2.4, 0.7], "ωB97M(2)": [-4.1, -0.2, 2.6], "CCSD(T)": [-3.4, 0.4, 3.1]}}, "HCHO": {"fastest_at_400_°C": "HCHO → CO + H2", "log10 of the calculated channels' forward rate per second at 200, 300 and 400 °C": {"ωB97M-V": [-27.2, -20.6, -16.0], "PBE0-D3(BJ)": [-26.6, -20.1, -15.5], "r²SCAN-D4": [-25.1, -18.9, -14.5], "ωB97M(2)": [-28.1, -21.3, -16.5], "CCSD(T)": [-27.1, -20.5, -15.9]}}}}, "simulated_growth": {"about": "Simulated every 25 °C. Growth is the metal's atoms a nm² in the last cycle, and counts from 0.15. It's unlimited, as in chemical vapour deposition, if it's over 30 or if a dose of the precursor by itself still deposits over a quarter as much after 200 to 1,900 s of it, on the shared steps, which lack any traps or routes that this cycle's add. That deposit may then still be changing, by tenfold or more. What one reactant deposits otherwise is named at about that share, and etching is a net loss of the metal. Such rates assume an endless supply of gas. Self-limited growth needn't be saturated, since the cycle may clear the residues that stop a reactant by itself. A window is where growth is self-limited, the metal's share of the deposit is within 9 at.% of the film's, the precursor doesn't go on depositing with its residues, and no foreign solid is named. One is named only if it's favoured at the end of every dose (in unlimited growth, of the precursor's), among the elements and the incomplete set of compounds, nearly all binary, that were calculated. The face also has to hold over one atom a nm² of each of its foreign elements, even if only in whole ligands, so a solid may be favoured within a window too. Of several, the one that gains most for each of its atoms is named, though another may be more stable. All four functionals put every checked deposition from a halide, a carbonyl or RuO4 too far uphill, by about half of its enthalpy's mean size, so a lack of growth, or etching, may be false even where they agree.", "doubt": "As the precursor lands, a ligand already lets go of much of its hold on the metal, so its binding includes that, and its first barriers aren't those of the whole molecule. Whether a search finds such a form is partly chance, and can make similar precursors' binding differ by over 2 eV. The precursor's carbon has no sink in the model's main runs, so any that stays shuts the face, and limits the growth by assumption. A lack of deposition by the precursor alone, or a window's upper end, is therefore no sign that it's stable. In the other limit, if its carbon can also become graphite with no barrier, which may be too easy, the precursor alone first goes on depositing at 525 °C in rev-vdW-DF2. Only bare C atoms and chains become graphite, so any other fragments can jam the face, and delay that by over 100 K. In rev-vdW-DF2 and r²SCAN+rVV10 the equations couldn't be integrated at some temperatures up to 400 °C, which count as giving no growth. Near or below the simulated amounts of O*, DFT's layers rebuild the face or react, so their saturation is unsure, and a real face may go on reacting.", "rev-vdW-DF2": {"outcomes": {"50 to 225 °C": "no growth of Mo, with solid C favoured", "250 °C": "the equations couldn't be integrated", "275 to 475 °C": "no growth of Mo, with solid C favoured", "500 to 650 °C": "self-limited growth, with solid C favoured"}, "°C": [100, 150, 200, 300, 350, 400], "Mo in a cycle": [0, 0, 0, 0, 0, 0], "Mo from the precursor alone, with no sink for its carbon": [0, 0, 0, 0, 0, 0], "Mo from the precursor alone, if its residues can form solids, and its carbon graphite, with no barrier": [0, 0, 0, 0, 0, 0], "C left in broken ligands by its first dose": [4.9, 4.8, 4.7, 4.8, 4.8, 5.2], "at_400_°C_where_the_cycles_give_no_growth": {"left_on_each_nm2": {"O*": 14, "C2*": 2.2, "MoCp(CO)2*": 1.5, "C*": 0.49}, "most_limiting_step": "MoCp(CO)2* → MoCp(CO)* + CO*, in the dose and purge of HCHO. Its barrier on the bare face is 0.92 eV. Made ten times faster both ways, it raises the growth a few cycles later from 8.3e-07 to 4.6e-06, the most of 41 tried that pile up no residue. Over the last 20 of 200 more cycles the mean growth is 4.6e-06 with that haste, and 8.3e-07 without."}}, "r²SCAN+rVV10": {"outcomes": {"50 to 275 °C": "no growth of Mo, with solid C favoured", "300 to 350 °C": "the equations couldn't be integrated", "375 to 550 °C": "no growth of Mo, with solid C favoured", "575 to 650 °C": "self-limited growth, with solid C favoured"}, "°C": [100, 150, 200, 250, 400], "Mo in a cycle": [0, 0, 0, 0, 0], "Mo from the precursor alone, with no sink for its carbon": [0, 0, 0, 0, 0], "Mo from the precursor alone, if its residues can form solids, and its carbon graphite, with no barrier": [0, 0, 0, 0, 0], "C left in broken ligands by its first dose": [4.9, 4.8, 4.7, 4.7, 4.9], "at_400_°C_where_the_cycles_give_no_growth": {"left_on_each_nm2": {"O*": 14, "MoCp(CO)2*": 1.6, "C2*": 1.0, "CCHCHCC*": 0.7}}}, "optB88-vdW": {"outcomes": {"50 to 475 °C": "no growth of Mo, with solid C favoured", "500 to 650 °C": "self-limited growth, with solid C favoured"}, "°C": [100, 150, 200, 250, 300, 350, 400], "Mo in a cycle": [0, 0, 0, 0, 0, 0, 0], "Mo from the precursor alone, with no sink for its carbon": [0, 0, 0, 0, 0, 0, 0], "Mo from the precursor alone, if its residues can form solids, and its carbon graphite, with no barrier": [0, 0, 0, 0, 0, 0, 0], "C left in broken ligands by its first dose": [4.9, 4.7, 4.7, 4.7, 4.8, 4.9, 5.4], "at_400_°C_where_the_cycles_give_no_growth": {"left_on_each_nm2": {"O*": 6.8, "CCHCHCC*": 1.8, "MoCp(CO)2*": 1.4, "C*": 0.22}}}, "RPBE": {"outcomes": {"50 to 650 °C": "no growth of Mo, with solid C favoured"}, "°C": [100, 150, 200, 250, 300, 350, 400], "Mo in a cycle": [0, 0, 0, 0, 0, 0, 0], "Mo from the precursor alone, with no sink for its carbon": [0, 0, 0, 0, 0, 0, 0], "Mo from the precursor alone, if its residues can form solids, and its carbon graphite, with no barrier": [0, 0, 0, 0, 0, 2.4, 21], "still_changing_in_the_last_cycle": "575 °C", "C left in broken ligands by its first dose": [4.5, 4.5, 4.5, 4.5, 4.6, 5.3, 8.5], "at_400_°C_where_the_cycles_give_no_growth": {"left_on_each_nm2": {"C2*": 5.0, "O*": 2.3, "C*": 0.63, "MoCp(CO)2*": 0.6}}}, "rev-vdW-DF2, if every adsorbate crowds every other": {"50 to 425 °C": "no growth of Mo, with solid C favoured", "450 to 600 °C": "no growth of Mo, with solid MoO2 favoured", "625 to 650 °C": "no growth of Mo"}}, "one_simulated_cycle": {"about": "Cycle 28 of rev-vdW-DF2's simulation at 500 °C, on each nm². Only the largest amounts are given.", "doses": [{"dose": "Mo(CH2CHCH2)Cp(CO)2", "gases_given_off_less_taken_up": {"CO(g)": 2.0, "H2(g)": 1.1, "Mo(CH2CHCH2)Cp(CO)2(g)": -0.23}, "left_after_its_purge": {"O*": 11, "C2*": 5.4, "C*": 2.0}}, {"dose": "HCHO", "gases_given_off_less_taken_up": {"HCHO(g)": -2800000, "H2(g)": 2800000, "CO(g)": 2800000, "CO2(g)": 6.3, "C2H2(g)": 4.1, "H2O(g)": 0.01}, "left_after_its_purge": {"O*": 12, "C2*": 5.2, "C*": 2.0}}]}, "simulated_window_up_to_400_°C": {"rev-vdW-DF2": "none", "r²SCAN+rVV10": "none", "optB88-vdW": "none", "RPBE": "none", "agreement": "No functional has one.", "rev-vdW-DF2, if every adsorbate crowds every other": "none"}}